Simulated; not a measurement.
{"formula": "C10H10Cl4N4Zn", "space_group": "C2/c", "property": "spin–orbit splittings at the band edges", "method": {"name": "r²SCAN with spin–orbit coupling", "program": "dft", "known_error": "In our tests on 11 semiconductors with no atom heavier than tellurium, r²SCAN's split-off energies were typically 5% under the measured ones (in Carrier and Wei, arXiv:cond-mat/0403409), while its gaps are usually too narrow, and its spin splittings have had only one test against measurement (Sakano et al., arXiv:1205.3005)."}, "notes": ["The bands, and so the gap, were made self-consistent with spin–orbit coupling, with no atom moved.", "The crystal has an inversion, which with time reversal keeps every level twofold, so no band's spins are split.", "Coordinates of k are in the reciprocal axes of the conventional cell.", "The remaining notes are on the crystal's structure and ground state.", "In a crystal of molecules, the gap in r²SCAN+rVV10 was typically 35 to 45% narrower than by G₀W₀ in our tests."], "structure": {"cell": {"a": 10.183, "b": 9.779, "c": 14.569, "beta": 107.35}, "sites": [["Zn", "4e", 0, 0.1771, 0.25], ["C", "8f", 0.088, 0.0312, 0.9046], ["C", "8f", 0.1651, 0.0916, 0.9883], ["C", "8f", 0.1614, 0.4228, 0.5081], ["C", "8f", 0.2052, 0.465, 0.9641], ["C", "8f", 0.2472, 0.3713, 0.592], ["N", "8f", 0.1267, 0.0778, 0.3634], ["N", "8f", 0.1252, 0.4127, 0.8805], ["H", "8f", 0.0421, 0.4672, 0.8433], ["H", "8f", 0.0622, 0.3757, 0.4748], ["H", "8f", 0.1258, 0.178, 0.0185], ["H", "8f", 0.1668, 0.3453, 0.8443], ["H", "8f", 0.2177, 0.2841, 0.6269], ["Cl", "8f", 0.0729, 0.0941, 0.6559], ["Cl", "8f", 0.1382, 0.3116, 0.1915]], "relaxed_in": "r²SCAN+rVV10", "starting_structure": "a measured one from the Crystallography Open Database"}, "values": {"r²SCAN_gap_without_the_coupling_eV": 3.84, "r²SCAN_gap_with_the_coupling_eV": 3.84, "valence_top_at": "zone-boundary point k = (0.5, 0.5, 0)", "conduction_bottom_at": "zone-boundary point k = (0.5, 0.5, 0)", "valence_spin_splitting_meV": 0, "valence_spin_splitting_coefficient_α_eV_Å": 0, "conduction_spin_splitting_meV": 0, "conduction_spin_splitting_coefficient_α_eV_Å": 0}, "ground_state": {"method": "r²SCAN+rVV10", "program": "dft", "energy_above_hull_meV_per_atom": 226, "magnetic_order": "none"}, "notes_on_the_results": {"notes": ["Without the coupling, neither edge is a threefold level that lies clear of the other bands, so no split-off energy is given.", "The remaining notes are on the crystal's structure and ground state.", "Its volume ends 5% smaller than in the measured structure from which it began. The calculation leaves out thermal and zero-point expansion."]}, "run_times": {"this_property": ["r²SCAN single point, 2 runs (58 atoms): 12 s (18 k-points) and 19 s (72 k-points) on 16 vCPUs (Intel Xeon).", "r²SCAN single point with band energies, 3 runs (58 atoms, 18 k-points): from 8 s (bands at 15 k-points) to 28 s (bands at 59 k-points) on 16 vCPUs, summing to 62 s.", "r²SCAN+SOC single point with band energies (58 atoms, 18 k-points, with a search for the band edges over many further k-points): 20 s on 16 vCPUs (AMD EPYC).", "Together these used 30 vCPU-minutes."]}}